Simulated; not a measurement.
{"formula": "FePdP6", "space_group": "C2/m", "property": "relaxed structure and formation energy", "method": {"name": "r²SCAN", "program": "dft", "known_error": "On compounds other than oxides and halides in our tests, it missed measured formation enthalpies by 0.06 eV per atom and volumes by 1.6% on average. Its competing phases and elements may have used any of our builds. Put on one zero, their energies agreed within 0.13 meV per atom in nine of ten, but about one magnetic run in fifty ended in another state."}, "notes": ["A learned potential took the relaxation's first steps, and DFT finished it. No distortion of lower symmetry was looked for, except any that an order of spins or orbitals brings, so the crystal may be unstable against one.", "The hull is built from a list of measured and predicted phases of these elements, in the same method. Most of those were relaxed by a learned potential and then loosely by DFT, which in a few left the potential's cell as it was.", "In our tests the cohesive energies of 22 transition metals missed by 0.4 eV per atom on average, and a compound carries its elements' errors in proportion.", "The states at the Fermi level are averaged over about 0.1 eV.", "A label such as P1 counts that element's sites, in the structure's order.", "Our list of phases has no other structure of this formula, so none was compared.", "r²SCAN puts the magnetic metals Cr, Fe and Co too low in energy beside many of their compounds, so one that has been made can seem unstable, most of all where that element is among its competing phases. In our tests, the formation energies of CoSb, Co₂P, Zr₂Co, HfCo₂, FeGe, FeSi and Cr₃Si lay about 0.1 to 0.2 eV per atom above measured ones, but those of Pt's alloys with Cr or Fe (CrPt₃, FePt, FePt₃ and Fe₃Pt) lay about as far below."], "structure": {"cell": {"a": 11.12, "b": 7.895, "c": 7.911, "beta": 134.63}, "sites": [["Fe", "4e", 0.25, 0.25, 0], ["Pd", "4f", 0.25, 0.25, 0.5], ["P", "4i", 0.1364, 0, 0.2739], ["P", "4i", 0.1464, 0, 0.9891], ["P", "8j", 0.0144, 0.3526, 0.6557], ["P", "8j", 0.1469, 0.3581, 0.1336]], "relaxed_in": "r²SCAN", "before_relaxation": {"source": "a calculated one from the Alexandria database", "space_group": "C2/m", "cell": {"a": 11.162, "b": 7.922, "c": 7.947, "beta": 134.59}, "sites": [["Fe", "4e", 0.25, 0.25, 0], ["Pd", "4f", 0.25, 0.25, 0.5], ["P", "4i", 0.1365, 0, 0.2727], ["P", "4i", 0.1473, 0, 0.9893], ["P", "8j", 0.0148, 0.3528, 0.6566], ["P", "8j", 0.1465, 0.3575, 0.1329]]}}, "values": {"formation_energy_eV_per_atom": -0.384, "energy_above_hull_meV_per_atom": 24, "cohesive_energy_eV_per_atom": 4.02, "band_gap_eV": 0.0, "states_at_fermi_level_per_eV_per_atom": 0.04, "unenhanced_sommerfeld_coefficient_mJ_per_K2_per_mol_of_atoms": 0.11, "density_g_per_cm3": 4.68, "volume_Å3_per_atom": 15.45, "magnetic_order": "none", "dimensions_of_bonding": 3, "is_polar": false, "nearest_neighbours_Å": {"Fe–P": 2.21, "P–P": 2.24, "Pd–P": 2.35}, "neighbours": {"Fe": "6 P (2 at 2.21, 2 at 2.22 and 2 at 2.26 Å) [FeP₆ octahedron, angles 82 to 98°]", "Pd": "6 P (2 at 2.35, 2 at 2.39 and 2 at 2.40 Å) [PdP₆ octahedron, angles 80 to 100°]", "P1": "2 P at 2.24 and 2.33 Å and 2 Pd at 2.35 Å", "P2": "2 P at 2.24 and 2.33 Å and 2 Fe at 2.26 Å", "P3": "1 Fe at 2.22 Å, 2 P at 2.25 and 2.33 Å and 1 Pd at 2.39 Å", "P4": "1 Fe at 2.21 Å, 2 P at 2.24 and 2.33 Å and 1 Pd at 2.40 Å"}, "shortest_distances_of_other_pairs_Å": {"Fe–Fe": 3.95, "Pd–Pd": 3.95, "Fe–Pd": 3.96}, "lowest_mixture_of_other_formulas": [{"formula": "FeP4", "space_group": "C2/c", "share_of_atoms": 0.625, "formation_energy_eV_per_atom": -0.353, "structure_is_from": "the Materials Project"}, {"formula": "PdP2", "space_group": "C2/c", "share_of_atoms": 0.375, "formation_energy_eV_per_atom": -0.497, "structure_is_from": "the Materials Project"}], "energy_above_that_mixture_meV_per_atom": 24}, "notes_on_the_results": {"notes": ["Through its 6 P, Fe shares corners with 2 Fe (Fe–P–Fe 122°) and 4 Pd. Through its 6 P, Pd shares corners with 4 Fe and 2 Pd (Pd–P–Pd 114°).", "The formation energy is relative to ferromagnetic bcc Fe, fcc Pd (ferromagnetic in r²SCAN, unlike the real metal; the moments lower that metal by about 10 meV per Pd atom) and black P (measured enthalpies usually start from red P or else from white P, which lies higher).", "The relaxed crystal is itself among the listed phases, one from Alexandria.", "No lower state came from starting with parallel or opposed spins.", "It has no gap, as the valence and conduction bands overlap, by at least 0.45 eV."]}, "run_times": {"relaxation_and_ground_state": ["The learned potential PET-OMat, first guess at the structure, which DFT may not use (16 atoms): 11 s on 4 vCPUs (AMD EPYC).", "r²SCAN single point, 2 runs (16 atoms): 12 s (5×5×5 k-mesh, light settings) and 17 s (32 k-points, spin-polarised) on 4 vCPUs (AMD EPYC).", "r²SCAN single point, 8 runs: from 6 s (16 atoms, 5×5×5 k-mesh, spin-polarised, light settings) to 33 s (32 atoms, 72 k-points, spin-polarised, light settings) on 16 vCPUs (AMD EPYC), summing to 2.2 min.", "r²SCAN relaxation (16 atoms, 180 k-points, 6 steps): 19 s on 16 vCPUs (AMD EPYC).", "r²SCAN single point with band energies, 3 runs (16 atoms, 192 k-points): from 7 s (bands at 15 k-points) to 17 s (bands at 234 k-points) on 16 vCPUs (AMD EPYC), summing to 33 s.", "Together these used 52 vCPU-minutes."]}}